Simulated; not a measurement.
{"step": "Rh(CH2CHCH2)(CO)2* + H* → Rh(CO)2* + CH3CHCH2*", "face": "MnP-type RhSi(011)", "about": "Part of a network of reactions for the thermal atomic layer deposition of RhSi on itself. The slab was cut from the crystal at rev-vdW-DF2's lattice (a = 5.570, b = 3.107, c = 6.393 Å), and is 7.0 Å thick, with its lowest 50% of atoms held and Si outermost. In rev-vdW-DF2 it had the lowest surface energy of 38 endings of 9 low-index faces that aren't polar, each in its smallest cell, at chemical potentials midway between those of the film's equilibria with its two neighbouring solids. In rev-vdW-DF2's tests of this slab with Cl, CO and an adatom, a finer k-mesh than the energies' moved an energy of adsorption by up to 0.02 eV (1.2%), and more held layers by 0.05 eV (3.8%), where the percentages are of those energies' mean size. The film is taken to be this form of the crystal, though it may grow in another, or be amorphous.", "method": "Plane-wave PAW DFT in our DFT code. rev-vdW-DF2 made the structures and vibrations, from starts that learned potentials proposed, and r²SCAN+rVV10, optB88-vdW and RPBE are single points on those structures. optB88-vdW is close kin to rev-vdW-DF2, so their agreement shows little, and RPBE has no dispersion, so it binds large fragments too weakly. A star marks what is adsorbed. Each fragment is alone in its cell on a clean face, where a film that grows is crowded and rough. Energies are electronic, with no zero-point energy unless they say so. The slab is Rh48Si48, with its lowest 48 atoms held, in a cell of 1.58 nm² by 25 Å, with a dipole correction. Its k-mesh is 2×2 shifted for structures and 2×2 shifted for energies, which are extrapolated from a Gaussian smearing of 0.2 eV. Each energy had a search for lower electronic states. rev-vdW-DF2's also tested for a magnet, and the other methods have spin only where it found one. Wavenumbers are with the slab held still, so by the reduced mass the stretch of a bond to one of its atoms is too low, by up to about half where that atom is much the lighter. Reactants and products are each at their lowest found, and apart, from runs that aren't among those timed here. For a metal complex that any cycle doses, a whole silane, H2, O2, O3 and N2O, that is only among the forms in which it lands from the gas. Atoms count as bonded within 1.22 times the sum of their covalent radii plus 0.1 Å, and hollows of different stacking aren't told apart.", "search": "The learned potential PET-MAD began 64 scans, and refined the lowest. Another learned potential climbed from 32 copies of the lowest tops. DFT tried 3 of the lowest paths, and a lower one may exist. Moves between sites and conformers are taken to be faster than the step. One calculator jumped between all these structures, which is the likely cause of any warning on its trajectory's energy.", "known_errors": ["Against 15 barriers of small molecules on Ru, Rh, Ir and NiAl, derived from measurements (three are those of functionals that match molecular beams, one of them RPBE), the mean absolute error was 0.41 eV (46% of the mean size) in rev-vdW-DF2, 0.50 (55%) in r²SCAN+rVV10, 0.35 (39%) in optB88-vdW and 0.16 (18%) in RPBE. On average rev-vdW-DF2 put the 7 from the gas 0.56 eV (77%) too low, the 5 splittings on the surface 0.29 eV (31%) too low and the 3 recombinations 0.28 eV (22%) too high. In rev-vdW-DF2, 29 differences between them of over 0.2 eV (0.87 on average) were 58% off, and 86% had the right sign. So rev-vdW-DF2 missed our pass mark (0.2 eV and 25%, with differences under 50% off and 85% right in sign). RPBE met it. Trends between faces are barely tested. No measured case had a halogen, a precursor or a large ligand, or was on Mo or a silicide.", "In all 26 whole reactions that were checked against tabulated enthalpies (of metal halides, carbonyls and RuO₄), all four methods put the way from the gaseous precursor to the film too far uphill, by a mean 1.6 to 1.9 eV a molecule (47% to 57% of the mean size). Their spread doesn't show this error, and how it's shared among the steps is unknown.", "A random 162 steps were searched again on PET-MAD alone, about three times as hard and from another seed. In rev-vdW-DF2 its top was over 0.1 eV lower (about 14% of a typical barrier) in 24, and that much higher in 11. Only 10 of the lower ones were converged saddles that lead to the products, and those were at most 0.5 eV lower.", "As a test of the program alone, VASP made r²SCAN+rVV10 single points on the same structures for 1099 steps of smaller fragments without spin. Its barriers differed from our DFT code's by a mean 0.004 eV (0.6% of their mean size), and by at most 0.03."], "outcome": "On the lowest proposed path DFT couldn't converge this step's saddle, so the barrier is only an estimate, which may be too high or too low. The top is no stationary point: DFT relaxed it with its reacting coordinates held where PET-MAD's path was highest, and with springs on any other bond within the adsorbate that was about to part. ", "reaction_energy_eV": {"rev-vdW-DF2": -0.45, "r²SCAN+rVV10": -0.39, "optB88-vdW": -0.56, "RPBE": -0.88, "range": "0.49 eV, 86% of their mean size (0.17 eV without RPBE)", "signs": "agree"}, "in_rev-vdW-DF2": {"apart": {"Rh(CH2CHCH2)(CO)2*": "Rh to 4 Rh and 2 Si; C to 1 Si; C to 1 Rh (×2)", "H*": "H to 1 Si", "Rh(CO)2*": "Rh to 4 Rh and 2 Si", "CH3CHCH2*": "C to 1 Si (×2)"}, "at_the_top": {"bonds_to_the_slab_Å": {"Rh1–Si(s)": [2.3, 2.42], "Rh1–Rh(s)": [2.7, 2.73, 2.9, 2.92], "C2–Si(s)": [1.93], "C10–Rh(s)": [2.05], "C12–Rh(s)": [2.07], "H14–Si(s)": [1.51]}, "own_bonds_Å": {"C2–C5": 1.48, "C5–C7": 1.34, "Rh1–C10": 2.04, "C10–O11": 1.18, "Rh1–C12": 2.02, "C12–O13": 1.18}, "bader_charge_e": -1.97, "bader_charges_e": {"Rh1": -0.2, "C2": -0.61, "C5": -0.03, "C7": -0.05, "C10": 0.77, "O11": -1.09, "C12": 0.81, "O13": -1.09}, "work_function_eV": {"clean": 4.84, "with_it": 5.02}, "d_band_centre_of_the_bonded_atoms_when_clean_eV": -2.06, "largest_move_of_a_slab_atom_Å": 0.32, "wavenumbers_cm-1": "16 61 64 107 116 122 146 163 170 190 220 236 296 334 335 368 388 394 469 475 578 672 700 734 906 927 978 1008 1086 1171 1282 1380 1412 1616 1797 1827 2007 2933 2985 3034 3048 3133"}}, "run_times": ["a search for a fragment's poses with the learned potential PET-MAD (109 atoms): 1,769 s on 16 vCPUs (AMD EPYC).", "a search for a step's saddles with the learned potential PET-MAD (110 atoms): 3,955 s on 16 vCPUs (AMD EPYC).", "rev-vdW-DF2 search for a saddle and its ends in our DFT code, with the learned potential PET-MAD choosing the steps (110 atoms): 6,236 s on 16 vCPUs (AMD EPYC).", "rev-vdW-DF2 relaxation of a slab in our DFT code (96 atoms): 34 s on 16 vCPUs (AMD EPYC).", "rev-vdW-DF2 single point on a slab in our DFT code, with a search for lower electronic states, 3 runs (96 to 110 atoms): 30 to 294 s each on 16 vCPUs (AMD EPYC).", "r²SCAN+rVV10 single point on a slab in our DFT code, with a search for lower electronic states, 2 runs (96 to 110 atoms): 138 to 838 s each on 16 vCPUs (AMD EPYC, Intel Xeon).", "optB88-vdW single point on a slab in our DFT code, with a search for lower electronic states, 2 runs (96 to 110 atoms): 26 to 78 s each on 16 vCPUs (AMD EPYC, Intel Xeon).", "RPBE single point on a slab in our DFT code, with a search for lower electronic states, 2 runs (96 to 110 atoms): 19 to 34 s each on 16 vCPUs (AMD EPYC).", "searches for saddles and their ends with a learned potential, and not DFT (110 atoms): 12 s on one shared H100.", "rev-vdW-DF2 force constants of an adsorbate by finite differences in our DFT code, 3 runs (110 atoms): 466 to 796 s each on 16 vCPUs (AMD EPYC)."]}